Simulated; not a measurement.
{"formula": "TlPbI3", "space_group": "Cmcm", "property": "relaxed structure and ground state", "method": {"name": "r²SCAN", "program": "dft", "spin_orbit_shift_from": {"band gap": "r²SCAN+SOC", "formation energy": "r²SCAN+SOC"}, "in_general": "The crystal is relaxed with density functional theory in a plane-wave PAW code, using r²SCAN, a meta-GGA functional, with spin. DFT starts from a learned potential's guess (PET-MAD or PET-OMat) where that lies near the starting structure, and from the starting structure too where the guess goes far. A few collinear magnetic orders are tried wherever a moment survives, and the relaxation keeps the starting symmetry unless such an order lowers it. All this is at 0 K, for perfectly ordered crystals, without zero-point energy, spin–orbit coupling, a Hubbard U or long-range dispersion forces."}, "structure": {"cell": {"a": 4.66, "b": 15.227, "c": 11.901}, "sites": [["Tl", "4c", 0, 0.2495, 0.25], ["Pb", "4a", 0, 0, 0], ["I", "4c", 0, 0.9189, 0.25], ["I", "8f", 0, 0.3584, 0.5582]], "relaxed_in": "r²SCAN", "starting_structure": "a measured one from the Crystallography Open Database", "before_relaxation": {"space_group": "Cmcm", "cell": {"a": 4.625, "b": 14.885, "c": 11.857}, "sites": [["Tl", "4c", 0, 0.2489, 0.25], ["Pb", "4a", 0, 0, 0], ["I", "4c", 0, 0.9224, 0.25], ["I", "8f", 0, 0.3564, 0.5565]]}}, "values": {"volume_Å3_per_atom": 42.23, "density_g_per_cm3": 6.23, "formation_energy_eV_per_atom": -0.768, "cohesive_energy_eV_per_atom": 2.5, "band_gap_eV": 2.53, "least_direct_gap_eV": 2.53, "formation_energy_with_spin_orbit_eV_per_atom": -0.678, "band_gap_with_spin_orbit_eV": 1.72, "magnetic_order": "none"}, "measured": ["Measured at an unlisted temperature: a = 4.625 Å, b = 14.885 Å and c = 11.857 Å (Zeitschrift für Naturforschung B 32, 975, 1977; COD 7221381). The relaxed volume is 3.5% larger. In the measured cell, the relaxed fractional coordinates put every atom within 0.06 Å of its measured place."], "notes_on_the_results": {"notes": ["Relaxed TlPbI₃: space group Cmcm, 10 atoms in the primitive cell, 42.23 Å³ per atom, 6.23 g/cm³", "Neighbours: Tl has 8 I (2 at 3.48, 4 at 3.65 and 2 at 4.03 Å). Pb has 6 I (2 at 3.22 and 4 at 3.25 Å) [PbI₆ octahedron, angles 87 to 93°]. I1 has 2 Pb at 3.22 Å and 2 Tl at 3.48 Å. I2 has 2 Pb at 3.25 Å (92° apart) and 3 Tl (2 at 3.65 and 1 at 4.03 Å).", "Formation energy: −0.768 eV per atom, from hcp Tl (space group P6_3/mmc), fcc Pb (space group Fm-3m) and solid I₂ (space group Cmce).", "Magnetism: no moments survive from a start with parallel spins.", "Band gap (r²SCAN): 2.53 eV, direct, at the zone-boundary point k = (0, 1, 0). Here k is in the reciprocal axes of the conventional cell.", "Band gap in r²SCAN, with spin–orbit coupling: 1.72 eV, against 2.53 eV without it. With it the gap is direct, or nearly so.", "In r²SCAN the coupling raises the formation energy by 0.090 eV per atom, to −0.678."]}, "run_times": {"this_calculation": ["r²SCAN single point, 2 runs (10 atoms): 15 s (24 k-points, spin-polarised) and 16 s (20 k-points) on 4 vCPUs (AMD EPYC).", "r²SCAN relaxation (10 atoms, 24 k-points, 5 steps): 39 s on 4 vCPUs (AMD EPYC).", "r²SCAN relaxation (10 atoms, 96 k-points, 2 steps): 6 s on 16 vCPUs (AMD EPYC).", "r²SCAN single point with band energies, 2 runs (10 atoms, 24 k-points): 7 s (bands at 4 k-points) and 18 s (bands at 49 k-points) on 4 vCPUs (AMD EPYC).", "r²SCAN+SOC single point with band energies, 2 runs (10 atoms, 20 k-points): 12 s (with a search for the band edges over many further k-points) and 13 s (bands at 10 k-points) on 16 vCPUs (Intel Xeon).", "Together these used 15 vCPU-minutes."]}}